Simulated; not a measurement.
{"formula": "MgSe", "space_group": "F-43m", "property": "quasiparticle band gap", "method": {"name": "G₀W₀ from r²SCAN, without phonons or spin–orbit coupling, but for the values that name the coupling", "program": "dft", "known_error": "In our tests on 44 semiconductors without heavy atoms, none an oxide, G₀W₀ from r²SCAN missed the measured band gap by 0.15 eV on average, and was more often too wide."}, "notes": ["For the gap with spin–orbit coupling, each band edge is moved as the coupling moves it in r²SCAN.", "Excitons absorb light below this gap: by some tens of meV in a covalent semiconductor, by up to several tenths of an eV in an oxide, and by 1 to 4 eV where molecular ions or separate groups, such as NO₂⁻ or VO₄³⁻, hold them.", "The DFT code gives the quasiparticle levels, and our own scripts extrapolate them in plane waves and k-points and interpolate them onto a denser mesh of k-points."], "structure": {"cell": {"a": 5.928}, "sites": [["Mg", "4a", 0, 0, 0], ["Se", "4c", 0.25, 0.25, 0.25]], "relaxed_in": "r²SCAN+rVV10", "starting_structure": "a calculated one from the Open Quantum Materials Database"}, "values": {"band_gap_eV": 4.63, "gap_type": "direct", "valence_top_at": "Γ", "conduction_bottom_at": "Γ", "least_direct_gap_eV": 4.63, "numerical_error_eV": 0.06, "quasiparticle_weight_at_valence_top": 0.79, "quasiparticle_weight_at_conduction_bottom": 0.83, "gap_between_the_same_states_in_r²SCAN_eV": 3.38, "gap_between_the_same_states_with_bare_exchange_eV": 9.5, "band_gap_with_spin_orbit_eV": 4.51, "least_direct_gap_with_spin_orbit_eV": 4.51}, "measured": ["Measured: band gap 4.0 eV (zincblende).", "Measured: band gap 4.05 eV (zinc blende, 300 K)."], "ground_state": {"method": "r²SCAN+rVV10", "program": "dft", "energy_above_hull_meV_per_atom": 24, "band_gap_eV": 3.31, "magnetic_order": "none"}, "notes_on_the_results": {"notes": ["G₀W₀ starts from r²SCAN without rVV10, whose gap on this structure is 3.38 eV.", "On 128 k-points, with the screening and the empty bands cut off at 100 eV, G₀W₀'s gap is an unconverged 4.45 eV. Extrapolating the mesh, from 64 and 128 points, changes that by +0.02 eV. Extrapolating the basis, by runs with harder PAW files and cutoffs of up to 600 eV on a coarser mesh, changes it by +0.16 eV. The numerical error is about ±0.06 eV, mostly from the basis.", "The remaining notes are on the crystal's structure and ground state.", "The crystal lies 24 meV per atom above another structure of this formula, a measured one (COD 9008673) in space group Fm-3m."]}, "run_times": {"this_property": ["G₀W₀@r²SCAN quasiparticle energies with their ground state, 6 runs (2 atoms): from 4 s (2×2×2 k-mesh, 131 bands, 100 eV screening cutoff) to 31 s (2×2×2 k-mesh, 1,751 bands, 600 eV screening cutoff) on 4 vCPUs (AMD EPYC), summing to 69 s.", "r²SCAN single point, 2 runs (2 atoms): 3 s (9×9×9 k-mesh) and 4 s (6×6×6 k-mesh) on 4 vCPUs (AMD EPYC).", "r²SCAN single point with band energies, 2 runs (2 atoms, 6×6×6 k-mesh): 3 s (bands at 45 k-points) and 5 s (bands at 2 k-points) on 4 vCPUs (AMD EPYC).", "r²SCAN+SOC single point with band energies (2 atoms, 6×6×6 k-mesh, with a search for the band edges over many further k-points): 3 s on 4 vCPUs (Intel Xeon 6975P-C).", "Together these used 5.8 vCPU-minutes."]}}